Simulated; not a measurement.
{"formula": "CsTmZnSe3", "space_group": "Cmcm", "property": "refractive index and optical absorption", "method": {"name": "r²SCAN+rVV10 by independent particles, moved to HSE06's gap, without excitons, local fields, phonons or spin–orbit coupling", "program": "our DFT code"}, "notes": ["The 4f electrons of Tm are held in the core, so every transition from or to them is missing, and the real crystal can absorb light below these onsets.", "The onsets share the error of HSE06's gap. In our tests on six semiconductors with 4f electrons in the core, HSE06's gap was narrower than the measured one, mostly an edge of absorption, by 0.35 eV on average and by up to 0.6.", "The remaining notes are on the crystal's structure and ground state.", "Tm is calculated as trivalent, with its 4f electrons held in the core, so their moment and levels are left out. Its PAW file is pslibrary's, regenerated with an added f projector that was set by agreement with VASP.", "Tm's empty 4f level may really lie below the conduction band, and narrow the gap.", "The gap in r²SCAN+rVV10 is usually too narrow, unless a real 4f level lies inside it."], "values": {"refractive_index_at_long_wavelengths": 2.29, "electronic_permittivity": 5.25, "refractive_index_at_589_nm": 2.41, "refractive_index_at_589_nm_by_polarisation": {"along a": 2.45, "along b": 2.32, "along c": 2.46}, "birefringence_at_long_wavelengths": 0.114, "birefringence_at_589_nm": 0.144, "abbe_number": 14, "onset_of_direct_absorption_at_1_per_μm_eV": 3.22, "onset_above_band_gap_eV": 0.15, "onset_of_direct_absorption_at_10_per_μm_eV": 3.84, "direct_absorption_at_589_nm_per_μm": 0, "efficiency_of_an_ideal_solar_cell_0.5_μm_thick_by_direct_absorption_percent": 2.4}, "structure": {"cell": {"a": 4.08, "b": 15.806, "c": 10.761}, "sites": [["Cs", "4c", 0, 0.2583, 0.25], ["Tm", "4a", 0, 0, 0], ["Zn", "4c", 0, 0.5407, 0.25], ["Se", "4c", 0, 0.946, 0.25], ["Se", "8f", 0, 0.3822, 0.5556]], "relaxed_in": "r²SCAN+rVV10", "starting_structure": "a measured one from the Crystallography Open Database"}, "ground_state": {"method": "r²SCAN+rVV10", "program": "our DFT code", "energy_above_hull_meV_per_atom": 0, "magnetic_order_without_4f_moments": "none"}, "notes_on_the_results": {"notes": ["Every transition is moved up by 0.50 eV, which makes the least direct gap 3.16 eV, as in HSE06. The band gap in HSE06 is 3.07 eV, and without phonons nothing is absorbed between the two.", "The transition across r²SCAN+rVV10's least direct gap, at Γ, is weak: its Kane energy 2|p|²/m is 0.04 eV, as a mean over polarisations (0.12 along a, 0.00 along b and 0.00 along c). The first transition at that point whose mean Kane energy is 1 eV or more lies 0.28 eV higher.", "Some polarisation reaches 1 per μm at 3.18 eV, and at 3.44 eV all of them do, a spread of 0.26 eV. By axis, it is first reached at 3.18 eV along a, 3.44 eV along b and 3.34 eV along c.", "Up to 10 eV, the mean ε₂, smoothed, has peaks of 8.8 at 4.8 eV, 7.4 at 5.6 eV and 7.3 at 6.6 eV.", "Sunlight (AM1.5G) offers 1.5 mA/cm² above the band gap of 3.07 eV, of which a film 500 nm thick on a mirror, with no reflection at its front, absorbs 1.0 by direct transitions. With only the radiative loss of a perfect absorber with that gap, a film's efficiency would be 2.4%."], "on_the_method": {"known_error": "We have no test with 4f electrons held in the core, and in our tests on 54 other crystals with direct gaps over 1.2 eV, it missed the refractive index measured below the gap by 3% on average."}}, "run_times": {"this_property": ["Our DFT code, HSE06 single point with band energies (12 atoms, 48 k-points, bands at 1 k-point): 2.8 min on 16 vCPUs (AMD EPYC).", "Our DFT code, r²SCAN+rVV10 single point with independent-particle optics, 2 runs (12 atoms, 81 k-points): 29 s (1 k-point for the optics, 37 empty bands) and 6.3 min (72 empty bands) on 4 vCPUs (AMD EPYC).", "Together these used 72 vCPU-minutes."]}}